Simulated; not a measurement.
{"formula": "Sr6Pd5O15", "space_group": "C2", "property": "self-trapping of a carrier as a small polaron", "of": {"carrier": "electron"}, "method": {"name": "r²SCAN supercell at one k-point, searched from several distortions in PBEsol, with the carrier's self-interaction avoided by taking its energy from an orbital of the distorted, neutral cell and its forces from a run with a twentieth of it, and corrected for the cell's size", "program": "VASP 6.6.1, with our DFT code for the permittivities, and pydefect 0.10.1 for the correction", "known_error": "In 34 cases in oxides and halides, of which only three were free holes, it agreed with measurement on whether a carrier traps itself."}, "notes": ["The remaining notes are on the crystal's structure and ground state.", "In our tests on compounds of Rh, Ir, Pd, Pt or Au with oxygen or a halogen, the gap in r²SCAN was typically 30 to 50% narrower than HSE06's, which may itself be too wide."], "caution": "Some of these results are doubtful; see the notes after them.", "structure": {"cell": {"a": 10.645, "b": 9.627, "c": 7.097, "beta": 98.26}, "sites": [["Sr", "2a", 0, 0, 0], ["Sr", "2b", 0, 0.8209, 0.5], ["Sr", "4c", 0.1719, 0.3314, 0.8392], ["Sr", "4c", 0.1874, 0.4801, 0.3458], ["Pd", "2a", 0, 0.5992, 0], ["Pd", "4c", 0.0963, 0.1616, 0.403], ["Pd", "4c", 0.2065, 0.6687, 0.7898], ["O", "2b", 0, 0.3206, 0.5], ["O", "4c", 0.0328, 0.5903, 0.7254], ["O", "4c", 0.0791, 0.0869, 0.6609], ["O", "4c", 0.1119, 0.2435, 0.1483], ["O", "4c", 0.1395, 0.8477, 0.8505], ["O", "4c", 0.1875, 0.9988, 0.3027], ["O", "4c", 0.1918, 0.5991, 0.0462], ["O", "4c", 0.2275, 0.7345, 0.5205]], "relaxed_in": "r²SCAN", "starting_structure": "a guess, made by putting other elements into another crystal's structure, and relaxing or resizing it with learned potentials"}, "values": {"trapping_energy_eV": null}, "ground_state": {"method": "r²SCAN", "program": "our DFT code", "energy_above_hull_meV_per_atom": 10, "magnetic_order": "none"}, "notes_on_the_results": {"notes": ["The supercell has 52 atoms, and its images lie 9.5 Å apart. In that cell, at one mean-value k-point, away from Γ, VASP relaxed one starting distortion with PBEsol, and then with r²SCAN the lowest that stayed localised. In r²SCAN, at that k-point, the undistorted cell's lowest empty orbital is 55% on Pd and 42% on O, counting only what lies within spheres about the atoms, which would miss much of it if it is s-like. The electron's level is the energy of the lowest empty orbital of the distorted, neutral cell.", "Self-trapping energy: not settled, since from one starting structure its level reached the other band edge, which a semilocal gap puts too near, and the method can't follow it there.", "In the lowest localised structure that was reached in r²SCAN, by a relaxation that didn't finish, the electron gains 0.74 eV over a free one at the conduction-band bottom, and its level lies 1.50 eV below that edge. That energy includes anything that the crystal would gain by the same distortion without the electron. These numbers, and the structure below, are only for information and may be wrong.", "46% of its orbital is on one Pd, with 31% in all on two O nearby. The Pd's 6 bonds to O, of 1.99 to 2.03 Å, change by between −0.01 and +0.21 Å.", "These energies already include pydefect's correction for the cell's small size, mostly for the ions' polarisation beyond it. It lowers the electron's energy by 0.24 eV and deepens its level by 0.48 eV, but those parts depend on the supercell. The correction uses a high-frequency permittivity of 4.4 to 7.3 by axis, and a static permittivity of 15 to 20 by axis."]}, "run_times": {"this_property": ["Our DFT code, r²SCAN single point (26 atoms, 30 k-points): 36 s on 4 vCPUs (Intel Xeon).", "Our DFT code, r²SCAN DFPT Γ-point phonons, permittivity and Born charges with their ground state (26 atoms, 75 k-points, further k-points of its own for the field's response): 4.2 min on 16 vCPUs (Intel Xeon).", "pydefect, finite-size charge corrections, 2 runs: 3 s each on 4 vCPUs."]}}